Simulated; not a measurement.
{"material": "amorphous Ge₃₈S₃₈Te₂₄", "nominal_atomic_percent": {"Ge": 38.0, "S": 38.0, "Te": 24.0}, "how_its_cells_were_made": "A learned potential (a NEP) cooled 6 melts of about 100 atoms (starting temperature 1200 K) at 0.7 K/ps, under 0.3 GPa, and another, PET-MAD, annealed them. VASP, in r²SCAN+rVV10 without spin, then relaxed each glass's atoms and volume at 0 K. The melts were cooled under a load, which was chosen to bring six trial glasses near their measured densities. So fast a quench leaves more disorder than a real glass has, and the composition may really crystallise or unmix.", "cell": "Number 5 of 6. One cell's values scatter about the glass's.", "atoms_in_the_cell": {"Ge": 38, "S": 38, "Te": 24}, "structure": {"method": "A learned potential's quench, last relaxed in r²SCAN+rVV10 by our DFT code.", "cubic_cell_side_angstrom": 14.112, "positions_angstrom": {"Ge": [[10.44, 11.8, 10.6], [1.15, 10.92, 12.19], [4.44, 10.2, 10.19], [4.12, 3.55, 6.66], [7.6, 9.45, 9.25], [8.03, 0.39, 5.37], [4.64, 12.46, 12.16], [7.41, 6.03, 10.25], [5.74, 3.92, 12.6], [9.2, 7.53, 2.33], [12.02, 4.12, 2.4], [4.97, 1.62, 13.28], [4.38, 7.19, 12.16], [3.07, 6.77, 5.61], [7.94, 10.46, 1.26], [8.39, 3.99, 0.98], [13.13, 10.98, 6.18], [10.37, 2.45, 3.31], [7.82, 0.11, 1.05], [8.96, 2.22, 6.96], [5.69, 9.9, 3.86], [6.83, 5.98, 6.63], [0.75, 7.17, 13.36], [9.77, 7.41, 7.72], [13.24, 4.15, 12.75], [2.31, 10.2, 5.1], [8.77, 13.08, 8.19], [11.21, 2.0, 8.47], [10.37, 5.57, 1.07], [5.45, 14.04, 7.34], [2.14, 13.8, 14.11], [12.97, 10.1, 13.44], [1.47, 3.96, 4.45], [11.84, 1.01, 11.5], [13.74, 13.06, 3.39], [12.38, 3.73, 5.88], [12.78, 8.89, 9.82], [10.8, 10.47, 3.25]], "S": [[9.0, 6.04, 6.1], [9.31, 8.96, 0.4], [10.98, 13.18, 12.27], [5.79, 0.19, 11.74], [0.43, 3.55, 6.38], [2.73, 1.66, 13.17], [6.35, 4.85, 0.44], [2.29, 8.58, 6.66], [5.84, 0.73, 5.14], [7.72, 0.93, 8.54], [8.95, 9.41, 7.38], [11.41, 1.79, 5.24], [3.92, 5.01, 11.81], [3.47, 9.68, 3.31], [11.92, 5.29, 4.38], [0.47, 13.08, 12.82], [3.14, 12.06, 10.52], [7.87, 12.27, 14.02], [5.94, 9.58, 1.55], [6.4, 3.79, 6.68], [11.11, 8.32, 3.49], [8.21, 11.9, 10.05], [3.54, 3.13, 4.53], [9.57, 6.34, 9.7], [0.72, 5.05, 14.05], [13.29, 8.18, 0.48], [3.51, 8.18, 10.32], [10.37, 2.37, 10.58], [11.62, 4.2, 7.89], [1.6, 6.17, 4.02], [3.73, 12.23, 0.03], [7.96, 12.37, 6.26], [3.14, 5.43, 7.39], [7.24, 3.88, 10.89], [11.18, 11.66, 5.11], [8.59, 10.95, 3.32], [6.19, 6.9, 8.56], [5.81, 10.59, 11.93]], "Te": [[9.52, 14.03, 3.08], [13.76, 1.11, 9.69], [12.36, 7.83, 7.45], [0.2, 2.63, 2.58], [10.78, 9.33, 11.52], [11.84, 11.67, 1.14], [0.13, 3.85, 10.34], [11.37, 12.75, 8.39], [3.66, 1.77, 8.38], [2.78, 12.34, 6.54], [0.13, 10.35, 3.74], [5.52, 10.53, 7.92], [5.49, 1.03, 1.67], [2.04, 14.01, 2.59], [0.05, 11.05, 9.67], [11.06, 5.59, 12.67], [8.79, 1.87, 13.55], [8.03, 3.6, 3.56], [5.51, 6.98, 4.58], [0.26, 7.01, 10.74], [0.35, 13.6, 6.0], [3.05, 8.06, 0.09], [6.95, 7.56, 12.29], [12.85, 1.82, 13.77]]}}, "density": {"method": "The volume that VASP's r²SCAN+rVV10 gave after the learned potential's quench.", "known_error": "It was about 4% under the measured density in 32 chalcogenide glasses and films.", "g_per_cm3": 4.16}, "thermal_conductivity": {"method": "Calculated by the harmonic theory of Allen and Feldman, in r²SCAN+rVV10 without spin, by our plane-wave PAW DFT code. That relaxed the cell's atoms again at its volume, to 0.003 eV/Å, and found its force constants by perturbation theory, at 300 eV and Γ. They were interpolated to 4×4×4 wavevectors, with the long-ranged forces of the Born charges. A mode's diffusivity sums its couplings to the others by the heat flux, and we gave that sum's delta function a Gaussian's standard deviation of 0.47 meV, which is four spacings of the lower half of the modes. The modes have Bose–Einstein statistics, and the structure is frozen at every temperature. Anharmonicity, the long free paths of sound waves, any electrons' heat and a film's interfaces are left out.", "known_error": "It usually reads low, and it failed its check on changes. For about 35 chalcogenide glasses and films at room temperature, it gave a median of about 0.75 of the measured value, and 0.6 to 1.15 for eight in ten. Most bulk selenides read about 0.7, as did Ge₂Sb₂Te₅, the best-measured film, while one laboratory's films and two Te-rich glasses mostly read high. It followed the changes among bulk Ge–Ga–Se glasses, but among like tellurides it did worse than assuming none. Other temperatures are unchecked, and many such glasses soften or crystallise below 600 K.", "at_300_k_w_per_m_k": 0.177, "along_x_y_and_z_at_300_k_w_per_m_k": [0.19, 0.2, 0.14], "by_temperature_w_per_m_k": {"100 K": 0.152, "150 K": 0.165, "200 K": 0.171, "250 K": 0.174, "300 K": 0.177, "400 K": 0.179, "500 K": 0.18, "600 K": 0.18}}, "dielectric_response": {"method": "Perturbation theory in r²SCAN+rVV10 by our DFT code, on one shifted k-point, with the ions' part from the harmonic modes at Γ. One soft mode can dominate that part in a cell.", "known_error": "These weren't checked against measurements, and defect levels in a quenched cell's gap can inflate them. In 99 chalcogenide cells the electronic constant was a median 6% above that of a method in VASP, and the static one 9%. In this cell, the program warned that the k-points may be too few for this response.", "electronic_dielectric_constant": 9.04, "static_dielectric_constant": 15.1, "mean_born_charges_e": {"Ge": 2.36, "S": -1.82, "Te": -0.86}}, "run_times": ["r²SCAN+rVV10 relaxation, perturbation theory with a field and Allen–Feldman sums in our DFT code (100 atoms): 818 s on 16 vCPUs (AMD EPYC)."]}